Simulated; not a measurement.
{"formula": "MnB4", "space_group": "Immm", "property": "electric field gradients and quadrupole couplings", "method": {"name": "r²SCAN", "program": "dft", "known_error": "In our tests on 74 crystals, none a known magnet or with a U, 83 quadrupole couplings lay typically 10% from the measured ones, but small ones can be far off, and in four salts with nearly degenerate d orbitals Fe's Mössbauer splittings were mostly 1.6 to 3 times too large."}, "notes": ["The gradients are for atoms at rest. Vzz is the tensor's principal value of largest size. A coupling is the size of eQVzz/h, for the isotope's tabulated quadrupole moment Q (Stone, IAEA, INDC(NDS)-0833, 2021).", "The gradients are those of the magnetic state, whose order, uneven filling of the orbitals or slight distortion can give a site a gradient or an asymmetry that the structure's symmetry forbids. Where it makes a site's atoms differ, the largest is given. An NQR line leaves out the hyperfine field of that order, which would split it.", "The remaining notes are on the crystal's structure and ground state.", "A real form can lie above another if it is made at high pressure or temperature. DFT can also misrank two forms, as r²SCAN puts rutile above anatase, and hcp Co above bcc.", "r²SCAN can give a metal moments that are too large, or that the real one lacks, and can choose the wrong order."], "caution": "Some of these results are doubtful; see the notes after them.", "values": {"sites": {"Mn": {"Vzz_1e21_V_per_m2": -3.56, "asymmetry": 0.28, "isotope": "55Mn", "quadrupole_coupling_size_MHz": 28.4, "highest_NQR_line_MHz": 8.39}, "B": {"Vzz_1e21_V_per_m2": 0.96, "asymmetry": 0.96, "Vzz_axis": "at 71° to its shortest bond (to B)", "isotope": "11B", "quadrupole_coupling_size_MHz": 0.947, "highest_NQR_line_MHz": 0.541}}}, "structure": {"cell": {"a": 2.948, "b": 4.618, "c": 5.346}, "sites": [["Mn", "2a", 0, 0, 0], ["B", "8l", 0, 0.2033, 0.3406]], "relaxed_in": "r²SCAN", "starting_structure": "a calculated one from the Materials Project"}, "ground_state": {"method": "r²SCAN", "program": "dft", "energy_above_hull_meV_per_atom": 12, "magnetic_order": "antiferromagnetic"}, "notes_on_the_results": {"notes": ["By Löwdin's projections, B's p orbital along the axis of Vzz holds 0.71 electrons, and the two across it 0.86 each on average. These counts move charge from anions to cations, so they compare only between sites with like neighbours, and to about 0.03 electron. So small an imbalance says little about the gradient.", "At Mn, a coarser mesh of k-points may change the gradient by up to a quarter, or by 0.04 × 10²¹ V/m² where it is small.", "Where the asymmetry is near 1, Vzz's sign and axis say little.", "The remaining notes are on the crystal's structure and ground state.", "The crystal lies 12 meV per atom above another structure of this formula, one from the Materials Project in space group Pnnm."]}, "run_times": {"this_property": ["r²SCAN single point with electric field gradients, 2 runs (10 atoms, spin-polarised): 12 s (2,520 k-points) and 22 s (5,280 k-points) on 16 vCPUs (AMD EPYC).", "r²SCAN single point (10 atoms, 1,296 k-points, spin-polarised): 10 s on 16 vCPUs (AMD EPYC).", "Together these used 12 vCPU-minutes."]}}